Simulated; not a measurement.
{"formula": "C15H20Cl2NRh", "space_group": "P2_1/m", "property": "effective masses", "method": {"name": "r²SCAN+rVV10 without spin–orbit coupling or phonons, as the bare bands' conductivity masses, averaged over each edge's carriers at 300 K", "program": "The DFT code and BoltzTraP2 26.3.1"}, "notes": ["A carrier's mass is the harmonic mean over directions.", "The distance to the next band is the least at one k-point, among the states within 0.1 eV of the edge.", "A density-of-states mass gives the effective density of states at 300 K, and can lie under the conductivity mass where a band isn't parabolic.", "Values are capped at 50 mₑ. A heavier mass is only rough, and the interpolation's noise can make it far too light.", "Coordinates of k are in the reciprocal axes of the conventional cell.", "The remaining notes are on the crystal's structure and ground state.", "In a crystal of molecules, the gap in r²SCAN+rVV10 was typically 35 to 45% narrower than by G₀W₀ in our tests."], "structure": {"cell": {"a": 7.07, "b": 12.916, "c": 8.385, "beta": 107.42}, "sites": [["N", "2e", 0.0048, 0.25, 0.0902], ["H", "2e", 0.1512, 0.25, 0.5728], ["H", "2e", 0.378, 0.25, 0.0213], ["H", "4f", 0.0075, 0.0901, 0.1013], ["H", "4f", 0.1008, 0.0834, 0.4113], ["H", "4f", 0.2584, 0.6591, 0.5709], ["H", "4f", 0.3288, 0.5498, 0.476], ["H", "4f", 0.3223, 0.5017, 0.2204], ["H", "4f", 0.3589, 0.5407, 0.0314], ["H", "4f", 0.3996, 0.6812, 0.8857], ["H", "4f", 0.4331, 0.0223, 0.7913], ["H", "4f", 0.5121, 0.6285, 0.6126], ["Rh", "2e", 0.858, 0.25, 0.8308], ["C", "2e", 0.1147, 0.25, 0.4376], ["C", "2e", 0.5384, 0.25, 0.0421], ["C", "2e", 0.5732, 0.25, 0.8763], ["C", "4f", 0.0323, 0.1604, 0.1753], ["C", "4f", 0.0868, 0.1576, 0.3484], ["C", "4f", 0.3686, 0.6292, 0.5155], ["C", "4f", 0.3832, 0.695, 0.3747], ["C", "4f", 0.4056, 0.6597, 0.217], ["C", "4f", 0.4137, 0.5501, 0.1666], ["Cl", "4f", 0.0816, 0.1144, 0.7989]], "relaxed_in": "r²SCAN+rVV10", "starting_structure": "a measured one from the Crystallography Open Database"}, "values": {"electron_mass_mₑ": 4.1, "electron_masses_by_direction_mₑ": {"at 2° from [101]": 2.2, "along b": 4.2, "at 9° from [10−1]": 44}, "electron_density_of_states_mass_mₑ": 6.9, "effective_density_of_conduction_states_at_300_K_per_cm3": 4.5e+20, "conduction_bottom_at": "zone-boundary point k = (0.5, 0, 0)", "distance_to_the_next_conduction_band_eV": 0.0, "hole_mass_mₑ": 27, "hole_masses_by_direction_mₑ": {"along b": 11, "along c": "over 50", "normal to the bc plane": "over 50"}, "hole_density_of_states_mass_mₑ": 15, "effective_density_of_valence_states_at_300_K_per_cm3": 1.5e+21, "valence_top_at": "zone-boundary point k = (0.5, 0, 0)", "distance_to_the_next_valence_band_eV": 0.0}, "ground_state": {"method": "r²SCAN+rVV10", "program": "dft", "energy_above_hull_meV_per_atom": 113, "magnetic_order": "none"}, "notes_on_the_results": {"notes": ["Holes, whose edge lies at the zone-boundary point k = (0.5, 0, 0): 11.3 mₑ along b, 75 along c and 95 normal to the bc plane, with a harmonic mean of 26.7. Their density-of-states mass, with all bands and valleys, is 15.2 mₑ. At the edge's own wavevector, the next band lies 0.11 eV lower. Among the states within 0.1 eV of the edge, that vertical distance falls to zero."], "on_the_method": {"known_error": "We have no test on crystals of molecules or on bands as narrow as its electrons' and holes', whose masses depend strongly on the functional, and whose real carriers often hop as small polarons."}}, "run_times": {"this_property": ["r²SCAN+rVV10 single point with band energies, 6 runs (78 atoms, 12 k-points): from 19 s (bands at 1 k-point) to 2.1 min (bands at 320 k-points) on 16 vCPUs, summing to 5.8 min.", "BoltzTraP2, band interpolation and Boltzmann transport (78 atoms, 12 bands, 470 irreducible k-points): 4 s on 4 vCPUs (AMD EPYC).", "Together these used 94 vCPU-minutes."]}}